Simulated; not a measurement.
{"formula": "MgCo3MnO8", "space_group": "C2", "property": "band gap", "method": {"name": "HSE06, without phonons or spin–orbit coupling", "program": "dft", "known_error": "In our tests on 44 magnetic insulators of 3d metals, HSE06 missed the measured gap, mostly an edge of absorption, by 0.7 eV on average, and was usually too wide."}, "notes": ["Whether the gap is direct is judged in the zone of the magnetic cell, which is twice as large as the crystal's primitive cell and folds its bands.", "The remaining notes are on the crystal's structure and ground state.", "r²SCAN+U can choose the wrong magnetic order, or give one to a crystal that really has none."], "structure": {"cell": {"a": 9.68, "b": 5.608, "c": 6.811, "beta": 134.11}, "sites": [["Mg", "2a", 0, 0, 0], ["Co", "2b", 0, 0.7515, 0.5], ["Co", "4c", 0.2395, 0.496, 0.4756], ["Mn", "2b", 0, 0.2427, 0.5], ["O", "4c", 0.0661, 0.2331, 0.2936], ["O", "4c", 0.0677, 0.7589, 0.2967], ["O", "4c", 0.1788, 0.9928, 0.7047], ["O", "4c", 0.1841, 0.4975, 0.6942]], "relaxed_in": "r²SCAN+U (U = 2.3 eV on Co and 1.7 eV on Mn)", "starting_structure": "a calculated one from the Materials Project"}, "values": {"band_gap_eV": 2.47, "gap_type": "direct", "least_direct_gap_eV": 2.47, "sizes_of_the_largest_moments_within_atomic_spheres_μB": {"Mn": 2.65, "Co": 1.06}}, "ground_state": {"method": "r²SCAN+U", "program": "dft", "energy_above_hull_meV_per_atom": 79, "band_gap_eV": 1.36, "magnetic_order": "antiferromagnetic"}, "notes_on_the_results": {"notes": ["The remaining notes are on the crystal's structure and ground state.", "Another structure of this formula, one from the Materials Project in space group Cm, lies 11 meV per atom below the crystal."]}, "run_times": {"this_property": ["HSE06 single point with band energies (26 atoms, 32 k-points, bands at 4 k-points, spin-polarised): 2.5 min on 16 vCPUs (AMD EPYC)."]}}